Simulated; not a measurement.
{"formula": "AgAsTeO6", "space_group": "P-31c", "property": "point defect", "of": {"defect": "interstitial H"}, "method": {"name": "r²SCAN supercell at one k-point, searched from several starting structures in PBEsol, corrected for its size, and set against HSE06's band edges", "program": "VASP 6.6.1, with our DFT code for the band edges and the permittivity, and pydefect 0.10.1 for the correction"}, "notes": ["Charges from +1 to −1 were calculated, in a supercell of 72 atoms whose images lie 10.0 Å apart. There, at one mean-value k-point, away from Γ, VASP relaxed twelve defect structures with PBEsol, and then, with r²SCAN, the best at each charge that the defect held. A relaxation stops, often at its first step in the second functional, once it is predicted to gain under 4 meV more in the first or 8 meV in the second, and that gain is counted. One that runs out of steps may have up to 50 meV left. The size correction (after Kumagai and Oba) uses a static permittivity of 6.1 to 10.9 by axis.", "The remaining notes are on the crystal's structure and ground state.", "r²SCAN puts Cu's and Ag's filled d levels too high, so such a compound's gap is typically 0.8 to 1.5 eV too narrow, and can close."], "caution": "Some of these results are doubtful; see the notes after them.", "values": {"host_band_gap_eV": 2.11, "stable_charges": [1, -1], "further_charges_may_be_stable": true, "transition_levels": [{"charges": "+1/-1", "above_valence_band_eV": 1.94, "below_conduction_band_eV": 0.17}], "formation_energy_with_fermi_level_at_valence_band_top_eV": {"+1": -0.3, "-1": 3.57}, "formation_energy_with_fermi_level_in_mid_gap_eV": 0.76, "growth_for_these_energies": {"chemical_potentials_from_elements_at_0_K_eV": {"H": -1.2}, "in_equilibrium_with": ["solid AgAsO₃ from the Materials Project", "solid Ag₃AsO₄ from the Materials Project", "solid As₂Te₃O₁₁ from the Materials Project", "solid HTeO₃ from the Materials Project"]}}, "structure": {"cell": {"a": 5.023, "c": 10.606}, "sites": [["Ag", "2b", 0, 0, 0], ["As", "2c", "1/3", "2/3", 0.25], ["Te", "2d", "2/3", "1/3", 0.25], ["O", "12i", 0.0135, 0.3848, 0.1504]], "relaxed_in": "r²SCAN", "starting_structure": "a calculated one from the Alexandria database"}, "ground_state": {"method": "r²SCAN", "program": "our DFT code", "energy_above_hull_meV_per_atom": 0, "magnetic_order": "none"}, "notes_on_the_results": {"notes": ["Aligned by the mean electrostatic potential, HSE06's valence-band top lies 0.94 eV below r²SCAN's, and its conduction-band bottom 0.41 eV above r²SCAN's, whose gap is 0.76 eV with the supercell's settings. These values leave out spin–orbit coupling, which narrows the ground state's gap by 0.05 eV. Unless it is said below, a deep level stays put while those edges move, so its depth changes by that edge's shift.", "The level (+1/−1) is where those two charges cross, but the charge 0 may be stable between them, since the search for a trapped electron found only one that has at most a quarter of its orbital on any one atom, and whose depth this method can't give. The charge of −1 may not be stable at all, since the state at a charge of 0 may lie lower.", "At a charge of +1, it has 1 O at 1.00 Å. At a charge of −1, it has 1 O at 0.97 Å, and one O atom has moved 0.7 Å towards it.", "By these energies the crystal can't form from O₂ at 1000 K and 1 bar (−1.10 eV for O), so the growth that needs the least of that gas is taken, whether or not it is the best. From H₂ gas at 1000 K and 1 bar, whatever else that would form, H⁺ costs −0.78 eV with the Fermi level at the valence-band top.", "These further numbers aren't settled. At a charge of 0 the search for a trapped electron found one that is bound by 0.25 eV, but only 22% of it lies on its leading atom. The distortion that traps the electron costs 0.85 eV, so that its light would peak at 1.01 eV.", "H is bonded at −1 as it is at +1, so it isn't a hydride there, and the two electrons are on the host.", "Steam and hydrogen's other gaseous compounds are counted only as solids at 0 K, so in a crystal that hydrogen reduces easily the true formation energy is higher. With the Fermi level less than 0.30 eV above the valence-band top its energy is below zero, so it would form until it had pushed the Fermi level back.", "The level (+1/−1) lies inside r²SCAN's own conduction band, and would leave the gap if it moved with that edge to HSE06's. Only its likeliest places were calculated, so a lower one may have been missed. Only the nearest neighbours are listed, so longer bonds may be left out."], "on_the_method": {"known_error": "This sort of defect wasn't checked systematically, but donors' levels deeper than 0.1 eV were 0.4 eV from measured ones on average, and anion vacancies' 0.6 eV; formation energies were 0.5 eV off for Schottky and Frenkel pairs, nearly all in halides, and a like calculation of neutral oxygen vacancies was 0.8 eV off."}}, "run_times": {"this_property": ["Our DFT code, r²SCAN single point (18 atoms, 48 k-points): 11 s on 4 vCPUs (Intel Xeon).", "Our DFT code, HSE06 single point with band energies (18 atoms, 75 k-points, bands at 3 k-points): 97 s on 16 vCPUs (Intel Xeon).", "Our DFT code, r²SCAN single point with band energies (18 atoms, 108 k-points, bands at 4 k-points): 17 s on 4 vCPUs (Intel Xeon).", "Our DFT code, r²SCAN DFPT Γ-point phonons, permittivity and Born charges with their ground state (18 atoms, 108 k-points, further k-points of its own for the field's response): 1.8 min on 16 vCPUs (Intel Xeon).", "pydefect, finite-size charge corrections, 15 runs: 2 to 4 s each on 4 vCPUs (AMD EPYC), summing to 38 s.", "Its runs, timed or not, include those on the perfect crystal, and any on an element, but not those behind its hull of competing phases."]}}